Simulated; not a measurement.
{"formula": "KAgThCl6", "space_group": "P-31c", "property": "Bader charges", "method": {"name": "r²SCAN+rVV10, with Bader's analysis of the density", "program": "our DFT code", "known_error": "In our tests on over 100 crystals, our DFT code's and VASP's mean charges of an element differed by 0.01 e in the median, and by about 0.3 e at most, in perchlorates, where our DFT code's match a calculation with all the electrons."}, "notes": ["A Bader charge is not an oxidation state: in a salt it's usually smaller, and in an alloy it also counts how the atoms share the space.", "Our own script averages the atoms' charges, and gives any maximum of the density on a bond between two like atoms of a non-metal or metalloid to those atoms.", "The values leave out spin–orbit coupling.", "The remaining notes are on the crystal's structure and ground state.", "Another structure of this formula, one from our own calculations in space group P-3, lies 55 meV per atom below the crystal.", "r²SCAN+rVV10 puts Cu's and Ag's filled d levels too high, so such a compound's gap is typically 1 to 2 eV too narrow, and can close.", "With spin–orbit coupling a gap in r²SCAN+rVV10 is usually too narrow, so it needn't be nearer the real one than the gap without."], "structure": {"cell": {"a": 6.924, "c": 13.475}, "sites": [["K", "2b", 0, 0, 0], ["Ag", "2c", "1/3", "2/3", 0.25], ["Th", "2d", "2/3", "1/3", 0.25], ["Cl", "12i", 0.0058, 0.3624, 0.6335]], "relaxed_in": "r²SCAN+rVV10", "starting_structure": "a calculated one from the Alexandria database"}, "values": {"mean_charges_e": {"K": 0.87, "Ag": 0.63, "Th": 2.63, "Cl": -0.69}, "mean_basin_volumes_Å3": {"K": 21.4, "Ag": 19.4, "Th": 20.1, "Cl": 35.2}}, "ground_state": {"method": "r²SCAN+rVV10", "program": "our DFT code", "energy_above_hull_meV_per_atom": 63, "magnetic_order": "none"}, "notes_on_the_results": {"notes": ["The basins leave out 3% of the cell, where the density is under 0.001 electrons per bohr³."]}, "run_times": {"this_property": ["Our DFT code, r²SCAN+rVV10 single point with Bader charges (18 atoms, 75 k-points): 55 s on 4 vCPUs (Intel Xeon)."]}}